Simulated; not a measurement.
{"formula": "Ce3Au3Sb4", "space_group": "I-43d", "property": "Mössbauer parameters", "of": {"nucleus": "197Au"}, "method": {"name": "r²SCAN+rVV10", "program": "dft", "known_error": "Those of linear gold(I) were 11 to 38% too small, and those of square-planar gold(III) up to 1.9 mm/s off, most of all where the measured one is near zero. These runs use the DFT code's usual PAW data, as the ground state did."}, "notes": ["The hyperfine field rests on the calculated magnetic order, leaves out its orbital and dipolar parts, which can be as large, and isn't given as a value. It has hardly been tested at this nucleus, and may be several times off.", "Spin–orbit coupling is left out, which can move the gradients at and beside Ce, Au and Sb. In our tests it moved some heavy elements' by next to nothing, and Bi's in Bi₂Se₃ by over half.", "The gradients are those of the magnetic state, whose order, uneven filling of the orbitals or slight distortion can give a site a gradient or an asymmetry that the structure's symmetry forbids.", "A range runs over a site's atoms, which the magnetic state makes differ.", "The line was fitted to shifts from −1.47 to +2.45 mm/s, so one outside that range may be further off.", "The remaining notes are on the crystal's structure and ground state.", "r²SCAN leaves the 4f electron of trivalent Ce at the Fermi level, which can make an insulator a metal. A partly filled 4f shell has several states in r²SCAN, and a calculation can end in one that is up to 0.1 eV per atom above the lowest.", "In our tests on intermetallic compounds and pnictides of trivalent Ce, HSE06 narrowed the gap in over a third, and widened it in most others. So the gap in r²SCAN+rVV10 can be too wide as well as too narrow.", "r²SCAN+rVV10 can choose the wrong magnetic order, or give one to a crystal that really has none."], "caution": "The crystal's structure or ground state is in some doubt; see the notes after the results.", "structure": {"cell": {"a": 10.081}, "sites": [["Ce", "12a", 0.375, 0, 0.25], ["Au", "12b", 0.875, 0, 0.25], ["Sb", "16c", 0.0854, 0.0854, 0.0854]], "relaxed_in": "r²SCAN+rVV10", "starting_structure": "a calculated one from the Open Quantum Materials Database"}, "values": {"sites": {"Au": {"isomer_shift_mm_per_s": null, "quadrupole_splitting_mm_per_s": {"from": -0.25, "to": -0.23}, "Vzz_1e21_V_per_m2": {"from": -2.31, "to": -2.17}, "asymmetry": {"from": 0.15, "to": 0.36}, "contact_hyperfine_field_T": null}}}, "ground_state": {"method": "r²SCAN+rVV10", "program": "dft", "energy_above_hull_meV_per_atom": 0, "magnetic_order": "ferrimagnetic", "kind_of_order_is_decided_in_this_method": null}, "notes_on_the_results": {"notes": ["The parameters are for atoms at rest. Velocities are for the γ ray of 77.3 keV. The splitting has the sign of eQVzz, for the ground level's tabulated quadrupole moment Q of +547 mb (Stone, IAEA, INDC(NDS)-0833, 2021).", "At Au the isomer shift comes out as +3.62 mm/s.", "At Au the calculation gives a contact hyperfine field of −0.6 to +1.9 T, counted as positive along the crystal's net spin moment.", "By Löwdin's projections in the DFT code, Au's d orbitals hold 9.57 electrons, and dxy + dx²−y² − (dxz + dyz)/2 − dz² is +0.01, with z along the axis of Vzz. These counts move charge from anions to cations, so they compare only between sites with like neighbours, and to about 0.03 electron. A positive imbalance makes Vzz more positive, but uneven p orbitals, which aren't counted, often outweigh it.", "The isomer shift is against a source in Pt, from the density at the nucleus by a straight line that is fitted to the measured shifts of 12 sites. It misses those by nearly a fifth of their range, so the shift isn't given as a value.", "The remaining notes are on the crystal's structure and ground state.", "The magnetic order is undecided, since the states that were compared may fill their orbitals differently.", "The ground state's band edges weren't searched for again with spin–orbit coupling, so its gap with that may be too wide.", "We don't give a verdict on whether the magnetic order is decided, which is in doubt."]}, "run_times": {"this_property": ["r²SCAN+rVV10 single point with electric field gradients (20 atoms, 128 k-points, spin-polarised): 7.4 min on 16 vCPUs (Intel Xeon).", "r²SCAN+rVV10 single point, with its SCF unconverged (20 atoms, 128 k-points, spin-polarised): 19 min on 16 vCPUs (AMD EPYC).", "r²SCAN+rVV10 single point (20 atoms, 128 k-points, spin-polarised): 48 min on 32 vCPUs (AMD EPYC).", "Together these used 33 vCPU-hours."]}}